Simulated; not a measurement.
{"formula": "LiSrMoF6", "space_group": "P312", "property": "band gap", "method": {"name": "HSE06, without phonons or spin–orbit coupling", "program": "dft", "known_error": "In our one test on a magnet of a 4d or 5d metal HSE06's gap was about 2 eV wider than the measured one, and in 44 magnetic insulators of 3d metals it missed by 0.7 eV on average."}, "notes": ["The least direct gap is taken within one spin.", "HSE06's band edges were sought on its k-mesh, at points where the ground state's bands lie at or near their edges, and where its own levels pointed to a narrower gap. So a place that symmetry doesn't fix is usually taken from those bands, and is only rough.", "Excitations within a partly filled d shell can absorb light far below this gap.", "An atomic sphere holds only a third to three quarters of a 4d or 5d ion's spin.", "Coordinates of k are in the reciprocal axes of the conventional cell.", "The remaining notes are on the crystal's structure and ground state.", "The gap in r²SCAN+U may be too narrow, but a U on Mo or W can also open a gap in a crystal that is really a metal.", "r²SCAN+U can choose the wrong magnetic order, or give one to a crystal that really has none."], "caution": "The crystal's structure or ground state is in some doubt; see the notes after the results.", "structure": {"cell": {"a": 5.34, "c": 5.265}, "sites": [["Li", "1a", 0, 0, 0], ["Sr", "1d", "1/3", "2/3", 0.5], ["Mo", "1e", "2/3", "1/3", 0], ["F", "6l", 0.3308, 0.0222, 0.7865]], "relaxed_in": "r²SCAN+U (U = 2.7 eV on Mo)", "starting_structure": "a calculated one from the Alexandria database"}, "values": {"band_gap_eV": 4.57, "gap_type": "between opposite spins", "valence_top_at": "near k = (0, 0, 0.34)", "conduction_bottom_at": "Γ", "least_direct_gap_eV": 4.84, "least_direct_gap_at": "Γ", "sizes_of_the_largest_moments_within_atomic_spheres_μB": {"Mo": 1.75}}, "ground_state": {"method": "r²SCAN+U", "program": "dft", "energy_above_hull_meV_per_atom": 4, "band_gap_eV": 4.72, "magnetic_order": "ferromagnetic", "kind_of_order_is_decided_in_this_method": false}, "notes_on_the_results": {"notes": ["The valence top is in the majority spin, and the conduction bottom in the other.", "The remaining notes are on the crystal's structure and ground state.", "The magnetic order is undecided, since the lowest states are too close to rank with confidence.", "The gap depends on the order: in r²SCAN+U and on the same k-points, another state, with opposed spins and no net moment, has a gap that is 0.14 eV wider."]}, "run_times": {"this_property": ["HSE06 single point with band energies (9 atoms, 4×4×4 k-mesh, bands at 3 k-points, spin-polarised): 49 s on 16 vCPUs (Intel Xeon).", "PBEsol+U single point (9 atoms, 3×3×3 k-mesh, spin-polarised): 9 s on 4 vCPUs (Intel Xeon).", "HSE06 single point (9 atoms, 4×4×4 k-mesh, spin-polarised): 23 s on 16 vCPUs (Intel Xeon).", "Together these used 20 vCPU-minutes."]}}